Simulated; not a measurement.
{"formula": "NbPd3", "space_group": "I4/mmm", "property": "Bader charges", "method": {"name": "r²SCAN, with Bader's analysis of the density", "program": "our DFT code", "known_error": "In our tests on over 100 crystals, our DFT code's and VASP's mean charges of an element differed by 0.01 e in the median, and by about 0.3 e at most, in perchlorates, where our DFT code's match a calculation with all the electrons."}, "notes": ["A Bader charge is not an oxidation state: in a salt it's usually smaller, and in an alloy it also counts how the atoms share the space.", "Our own script averages the atoms' charges, and gives any maximum of the density on a bond between two like atoms of a non-metal or metalloid to those atoms.", "Electrons between the atoms, as in an electride, count as an atom's unless the density has a maximum there."], "structure": {"cell": {"a": 3.901, "c": 8.027}, "sites": [["Nb", "2a", 0, 0, 0], ["Pd", "2b", 0, 0, 0.5], ["Pd", "4d", 0, 0.5, 0.25]], "relaxed_in": "r²SCAN", "starting_structure": "a measured one from the Crystallography Open Database"}, "values": {"mean_charges_e": {"Nb": 1.5, "Pd": -0.5}, "mean_basin_volumes_Å3": {"Nb": 12.9, "Pd": 16.1}}, "ground_state": {"method": "r²SCAN", "program": "our DFT code", "energy_above_hull_meV_per_atom": 0, "magnetic_order": "none"}, "run_times": {"this_property": ["Our DFT code, r²SCAN single point with Bader charges (4 atoms, 3,456 k-points): 22 s on 4 vCPUs (Intel Xeon)."]}}